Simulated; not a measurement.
{"formula": "WCr4Ru", "space_group": "F-43m", "property": "plasma frequency and Fermi velocity", "method": {"name": "r²SCAN", "program": "The DFT code and BoltzTraP2 26.3.1", "known_error": "In our tests on 28 metals, its plasma frequencies missed the measured ones by 13% in the median and were mostly too high, most of all in the magnets Fe and FeSn, at 1.7 and 2.6 times the measured."}, "notes": ["BoltzTraP2 interpolated the bands from 256 irreducible k-points. The sums over the Fermi surface are at 300 K, without spin–orbit coupling. The plasma frequency is Drude's, unscreened. All electrons are taken to have one mean free path λ, which isn't calculated. Correlations that make electrons heavier are left out.", "The remaining notes are on the crystal's structure and ground state.", "r²SCAN puts the magnetic metals Cr, Fe and Co too low in energy beside many of their compounds, so one that has been made can seem unstable, most of all where that element is among its competing phases."], "structure": {"cell": {"a": 6.695}, "sites": [["W", "4a", 0, 0, 0], ["Cr", "16e", 0.6267, 0.6267, 0.6267], ["Ru", "4c", 0.25, 0.25, 0.25]], "relaxed_in": "r²SCAN", "starting_structure": "a calculated one from the Alexandria database"}, "values": {"plasma_frequency_eV": 3.62, "rms_fermi_velocity_1e5_m_per_s": 2.83, "resistivity_times_mean_free_path_1e-16_ohm_m2": 11.2}, "ground_state": {"method": "r²SCAN", "program": "dft", "energy_above_hull_meV_per_atom": 287, "magnetic_order": "none"}, "notes_on_the_results": {"notes": ["On their own k-mesh, these sums have 0.79 states per eV and atom at the Fermi level."]}, "run_times": {"this_property": ["r²SCAN single point with band energies, 5 runs (6 atoms, 9×9×9 k-mesh): from 12 s (bands at 45 k-points) to 42 s (bands at 320 k-points) on 4 vCPUs (Intel Xeon), summing to 2.2 min.", "BoltzTraP2, band interpolation and Boltzmann transport, 3 runs (6 atoms, 6 bands): from 8 s (45 irreducible k-points) to 10 s (256 irreducible k-points) on 4 vCPUs (AMD EPYC), summing to 26 s.", "Together these used 11 vCPU-minutes."]}}